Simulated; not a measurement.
{"formula": "CsCr3S5", "space_group": "C2/m", "property": "effective masses", "method": {"name": "r²SCAN without spin–orbit coupling or phonons, as the bare bands' conductivity masses, averaged over each edge's carriers at 300 K", "program": "The DFT code and BoltzTraP2 26.3.1", "known_error": "We have no test on magnets or on bands as narrow as its holes', whose masses depend strongly on the functional, and whose real carriers often hop as small polarons."}, "notes": ["A carrier's mass is the harmonic mean over directions.", "The distance to the next band is the least at one k-point, among the states within 0.1 eV of the edge.", "A density-of-states mass is that of one band with both spins which would hold as many carriers.", "The moments are held in their order, which a real crystal may have lost at 300 K. Another order, even of nearly the same energy, can halve or double a heavy mass.", "Coordinates of k are in the reciprocal axes of the conventional cell.", "The remaining notes are on the crystal's structure and ground state.", "r²SCAN can choose the wrong magnetic order, or give one to a crystal that really has none."], "caution": "Some of these results are doubtful; see the notes after them.", "values": {"electron_mass_mₑ": 1.5, "electron_masses_by_direction_mₑ": {"at 17° from the normal to the ab plane": 0.72, "along b": 2.5, "at 17° from a": 5.5}, "electron_density_of_states_mass_mₑ": 2.8, "effective_density_of_conduction_states_at_300_K_per_cm3": 1.2e+20, "conduction_bottom_at": "Γ", "distance_to_the_next_conduction_band_of_its_spin_eV": 0.13, "distance_to_the_conduction_bottom_of_the_other_spin_eV": 0.06, "hole_mass_mₑ": 3.1, "hole_masses_by_direction_mₑ": {"at 3° from c": 1.7, "along b": 4.2, "at 3° from the normal to the bc plane": 6.6}, "hole_density_of_states_mass_mₑ": 3.9, "effective_density_of_valence_states_at_300_K_per_cm3": 1.9e+20, "valence_top_at": "near k = (0.11, 0.11, 0.44)", "distance_to_the_next_valence_band_of_its_spin_eV": 0.07, "distance_to_the_valence_top_of_the_other_spin_eV": 0.23}, "structure": {"cell": {"a": 19.909, "b": 3.558, "c": 12.259, "beta": 122.92}, "sites": [["Cs", "4i", 0.2465, 0, 0.3405], ["Cr", "2a", 0, 0, 0], ["Cr", "2c", 0, 0, 0.5], ["Cr", "4i", 0.336, 0, 0.1098], ["Cr", "4i", 0.4902, 0, 0.7369], ["S", "4i", 0.0783, 0, 0.8988], ["S", "4i", 0.0841, 0, 0.4098], ["S", "4i", 0.2409, 0, 0.8841], ["S", "4i", 0.4241, 0, 0.8496], ["S", "4i", 0.4256, 0, 0.349]], "relaxed_in": "r²SCAN", "starting_structure": "a calculated one from the Open Quantum Materials Database"}, "ground_state": {"method": "r²SCAN", "program": "dft", "energy_above_hull_meV_per_atom": 0, "magnetic_order": "ferrimagnetic"}, "notes_on_the_results": {"notes": ["HSE06 puts the valence top at zone-boundary point k = (1, 0, 0), so the holes' masses may differ from these.", "The remaining notes are on the crystal's structure and ground state.", "Without a U, the gap in r²SCAN of a compound with moments on an open d shell can be several times too narrow."]}, "run_times": {"this_property": ["r²SCAN single point with band energies, 6 runs (18 atoms, 135 k-points, spin-polarised): from 24 s (bands at 2 k-points) to 1.8 min (bands at 260 k-points) on 16 vCPUs (Intel Xeon), summing to 7.0 min.", "BoltzTraP2, band interpolation and Boltzmann transport (18 atoms, 16 bands, 553 irreducible k-points): 7 s on 4 vCPUs (AMD EPYC).", "Together these used 1.9 vCPU-hours."]}}